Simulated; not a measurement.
{"formula": "Fr3KPo2", "space_group": "P-4m2", "property": "orbital make-up of the electronic states", "method": {"name": "r²SCAN+rVV10, with Löwdin's projections of the states", "program": "our DFT code", "known_error": "In our tests on 61 crystals, our DFT code and VASP agreed within 0.05 eV on a centre and 1 point on a share nine times in ten, but another choice of orbitals often changes a share by 10 to 60% of itself, and typically moves a centre by 0.1 eV, or by 0.3 for an early metal's d and 0.7 for a metal's p."}, "notes": ["Our DFT code projects the states on free atoms' orbitals, made orthogonal by Löwdin's method, and our own script averages over energy, so counts and shares are approximate.", "A shell's centre is the mean energy of the middle 80% of its filled states, over all its element's atoms, and its marks are the means around their 10% and 90% points. Its count includes its share of the bonds, so a formally empty shell has one too.", "Energies are from the valence-band top, and states are counted down to −17 eV. A shell may have gaps between its marks, so its centre is a mean and needn't be a level. Weight in a distant band can pull a mark far out, and the centre too.", "The shares of the highest filled and the lowest empty state are means over any states that are degenerate with them. Those within 0.3 eV can differ, since a flatter band nearby can outweigh that state.", "These states are calculated without spin–orbit coupling, which would split Po 6p.", "The remaining notes are on the crystal's structure and ground state.", "Nearly all the compounds of Fr and Po from which the hull is built are copies of like elements' compounds, so a missing competing phase is likelier than usual.", "Without spin–orbit coupling, the gap in r²SCAN+rVV10 of a compound of Pb, Bi or Po can be far wider than the real one, as it is in PbTe and Bi₂Te₃.", "With spin–orbit coupling a gap in r²SCAN+rVV10 is usually too narrow, so it needn't be nearer the real one than the gap without."], "caution": "Some of these results are doubtful; see the notes after them.", "structure": {"cell": {"a": 6.369, "c": 8.992}, "sites": [["Fr", "1a", 0, 0, 0], ["Fr", "1b", 0.5, 0.5, 0], ["Fr", "1c", 0.5, 0.5, 0.5], ["K", "1d", 0, 0, 0.5], ["Po", "2g", 0, 0.5, 0.2625]], "relaxed_in": "r²SCAN+rVV10", "starting_structure": "a guess, made by putting other elements into another crystal's structure, with its cell estimated from like compounds, by learned potentials and a fit to DFT's volumes"}, "values": {"filled_shells": {"K 3p": {"electrons_per_atom": 6.0, "centre_eV": -14.5, "lower_mark_eV": -14.5, "upper_mark_eV": -14.5}, "Po 6p": {"electrons_per_atom": 5.3, "centre_eV": -0.47, "lower_mark_eV": -0.9, "upper_mark_eV": -0.2}}, "shares_within_0.3_eV_of_the_valence_band_top_percent": {"Po 6p": 93, "the rest": 7}, "shares_within_0.3_eV_of_the_conduction_band_bottom_percent": {"Po 6p": 5, "the rest": 95}, "shares_of_the_highest_filled_state_percent": {"Po 6p": 94, "the rest": 6}, "shares_of_the_lowest_empty_state_percent": {"the rest": 100}}, "ground_state": {"method": "r²SCAN+rVV10", "program": "our DFT code", "energy_above_hull_meV_per_atom": 68, "magnetic_order": "none"}, "notes_on_the_results": {"notes": ["The highest energy at which K 3p holds most of the states is −14.46 eV, and the next band begins 3.30 eV above that.", "The rest of the states lies in shells that aren't named, such as most elements' outer s, or in no orbital, as between the atoms. At the conduction-band bottom it is so large that the named shells are a poor description. Most metals' empty p shells aren't projected on, so their neighbours' counts and shares take in part of that weight."]}, "run_times": {"this_property": ["Our DFT code, r²SCAN+rVV10 single point with density of states (6 atoms, 48 k-points, 567-point k-mesh for the density of states): 36 s on 16 vCPUs (Intel Xeon)."]}}